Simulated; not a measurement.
{"series": "Exchange of OiPr in MMe2(OiPr) with HF, in the gas", "what_changes": "the central atom, M", "about": "These values are gathered from the members' own records, and the series may have further members that aren't given here. A pair of members is compared in the methods that have both. The methods disagree on it if two put it in opposite orders, each by more than any stated margin, and it's otherwise too close to tell if one is within that margin. Signs are counted likewise. A percentage is null where the mean size is within the margin. Agreement between methods doesn't show that they're right.", "quantities": [{"quantity": "the reaction's enthalpy at 298 K, in kJ/mol", "methods_and_checks": ["Single points, in Gaussian bases, on PBE0-D3(BJ) structures, with shared vibrational and spin–orbit terms. CCSD(T) is in a triple-zeta basis, with MP2's correction to quadruple zeta. A member may never have been made. The check that follows covers only the members that are marked as within it. On 30 measured exchange enthalpies (nearly all the mean, per ligand, of replacing all of a centre's halides, methyls or hydrides with HF or water), ωB97M-V is off by a mean of 5 kJ/mol (11%), and passes the marks that were set beforehand."], "members": [{"member": "AlMe2(OiPr)", "ωB97M-V": -50.9, "PBE0-D3(BJ)": -49.5, "r²SCAN-D4": -52.2, "ωB97M(2)": -49.9, "CCSD(T)": -49.2}, {"member": "GaMe2(OiPr)", "ωB97M-V": -37.8, "PBE0-D3(BJ)": -36.8, "r²SCAN-D4": -39.0, "ωB97M(2)": -34.2, "CCSD(T)": -28.6}, {"member": "InMe2(OiPr)", "ωB97M-V": -45.1, "PBE0-D3(BJ)": -43.9, "r²SCAN-D4": -47.1, "ωB97M(2)": -41.1, "CCSD(T)": -35.0}], "agreement": {"margin": 4.0, "all methods": {"on_each_member's_sign": {"agree": 3, "disagree": 0}, "on_each_pair's_order": {"agree": 3, "disagree": 0}}, "PBE0-D3(BJ) against ωB97M-V": {"on_each_member's_sign": {"agree": 3, "disagree": 0}, "on_each_pair's_order": {"agree": 3, "disagree": 0}, "mean_difference": 1.2, "mean_absolute_difference_as_percent_of_the_mean_size": 2.7, "mean_absolute_difference_in_changes_between_members_as_percent_of_their_mean_size": 3.1}, "r²SCAN-D4 against ωB97M-V": {"on_each_member's_sign": {"agree": 3, "disagree": 0}, "on_each_pair's_order": {"agree": 3, "disagree": 0}, "mean_difference": -1.5, "mean_absolute_difference_as_percent_of_the_mean_size": 3.4, "mean_absolute_difference_in_changes_between_members_as_percent_of_their_mean_size": 6.1}, "ωB97M(2) against ωB97M-V": {"on_each_member's_sign": {"agree": 3, "disagree": 0}, "on_each_pair's_order": {"agree": 3, "disagree": 0}, "mean_difference": 2.87, "mean_absolute_difference_as_percent_of_the_mean_size": 6.4, "mean_absolute_difference_in_changes_between_members_as_percent_of_their_mean_size": 22.9}, "CCSD(T) against ωB97M-V": {"on_each_member's_sign": {"agree": 3, "disagree": 0}, "on_each_pair's_order": {"agree": 3, "disagree": 0}, "mean_difference": 7.0, "mean_absolute_difference_as_percent_of_the_mean_size": 15.7, "mean_absolute_difference_in_changes_between_members_as_percent_of_their_mean_size": 64.1}}}]}